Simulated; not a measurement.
{"material": "amorphous Ga₀.₆Y₀.₄O₀.₉₁N₀.₃₉ on InGaAs₂", "family": "amorphous insulators on silicon, germanium and other cubic channels", "design": {"channel": "InGaAs2", "host": "Ga", "guest": "Y", "share": 0.4, "nitrogen": 0.3}, "what": "one periodic stack of amorphous Ga₀.₆Y₀.₄O₀.₉₁N₀.₃₉ and InGaAs₂(001), with two interfaces", "formula": "Ga66In24Y28As40N30O72", "method": "A stack is periodic, with two abrupt interfaces on InGaAs₂(001), and has no native oxide, interlayer, hydrogen or fixed charge. Both of the channel's faces end in Ga and In. The insulator has just enough extra anions to take the electrons of the faces' cut bonds. The channel is an unstrained, ordered cell of eight atoms, and not a random alloy. The insulator was melted and quenched between the faces by the learned potential PET-MAD, with every mass set to 25 u, under restraints that keep the channel whole, its back bonds free of anions, the anions apart and the film unpolarised. Then r²SCAN relaxed it for up to about eight steps at one k-point, with the channel's inner planes held, and lined up the two sides by the potentials at their atoms. The insulator's edges are medians over 6 cells of the glass alone, which PET-MAD quenched and r²SCAN relaxed. They are from PBE0 with 1/ε∞ of exact exchange, in one snapshot of PET-MAD's zero-point and 300 K vibrations. The channel's edges are HSE06's at r²SCAN's lattice, with the valence edge raised as spin–orbit coupling raises r²SCAN's. The code is our DFT code, but for the channel's lattice and spin–orbit shift and the glass's ε∞, which are VASP's.", "check_against_measurements": {"summary": "This method failed its check, against internal photoemission from one group on 12 channels and photoemission from seven groups on silicon. Between channels, a change in the insulator's conduction edge over the channel's valence edge was 0.68 eV off (root mean square), where 0.5 was allowed and predicting no change gives 0.70. A change of insulator was 0.69 eV off for electrons, against 0.64, and 0.87 for holes, against 0.92. Without silica, both were about twice as far off as predicting no change. Against internal photoemission, the conduction edges of insulators other than silica lay 0.5 eV too low on silicon, on average, and 0.5 eV too high on germanium. Barriers for holes were 0.7 eV too high on average, and Al₂O₃'s and HfO₂'s on silicon 0.9 to 2.3 eV too high. Nine of the alloy channels weren't compared, SiGe among them. The channel's gap, which the barrier for electrons subtracts, is unchecked, as are the density, the permittivity and the bonds.", "properties": {}}, "caveats": ["The potential feels no long-range field, and it sets where the ions near the interface end up, and so the interface's dipole. Melting eight pairs again in r²SCAN moved their mean barriers by up to 0.7 eV, and the standard errors leave that out.", "A stack has a gap if r²SCAN gives it over 0.3 eV at its one k-point. The others are averaged in, and the mean is unsound if they are the majority.", "By our own rule, a cell is partly crystallised if its cations' strongest Bragg peak is over half a perfect crystal's. Glassy ones have 0.15 to 0.4 of it, and some lie between.", "The hybrid's gaps of these glasses can miss those of real films by about 2 eV either way. Silica's is 9.9 eV against a measured 8.9 (Afanas'ev and Stesmans, 2000)."], "this_stack": {"electron_barrier_ev": 1.398, "hole_barrier_ev": 1.901, "r2scan_gap_at_one_k_point_ev": 1.392}, "mean_of_all_stacks": {"electron_barrier_ev": 1.586, "hole_barrier_ev": 1.712, "percent_with_a_gap": 90.0}, "partly_crystallised": false, "strongest_bragg_peak_of_the_cations": 0.173, "mean_atom_of_the_channel_faces": {"bonds_to_insulator_anions": 2.062, "bonds_to_insulator_cations": 0.125, "bonds_along_the_face": 0.0, "share_with_under_four_bonds": 0.0}, "largest_force_left_ev_angstrom": 0.272, "quench_ps": 13.8, "structure_from_learned_potential": {"lattice_angstrom": [[11.782, 0.0, 0.0], [0.0, 11.782, 0.0], [0.0, 0.0, 34.853]], "sites_fractional": [["Ga", 0.9924, 0.9898, 0.4207], ["In", 0.316, 0.2978, 0.434], ["Ga", 0.0528, 0.5201, 0.4266], ["In", 0.2509, 0.7337, 0.423], ["Ga", 0.4972, 0.9655, 0.4177], ["In", 0.7067, 0.188, 0.4222], ["Ga", 0.523, 0.4994, 0.4205], ["In", 0.7386, 0.7194, 0.4226], ["As", 0.146, 0.3732, 0.3859], ["As", 0.3931, 0.1281, 0.3857], ["As", 0.117, 0.8686, 0.3812], ["As", 0.3957, 0.6224, 0.3807], ["As", 0.6207, 0.3572, 0.3803], ["As", 0.8876, 0.1287, 0.3807], ["As", 0.6224, 0.8564, 0.3773], ["As", 0.9018, 0.6225, 0.3831], ["Ga", 0.0087, 0.2558, 0.3394], ["In", 0.2512, 0.0043, 0.3409], ["Ga", 0.9994, 0.7505, 0.3383], ["In", 0.2555, 0.5026, 0.3383], ["Ga", 0.4982, 0.2464, 0.3376], ["In", 0.7515, 0.9996, 0.3379], ["Ga", 0.499, 0.746, 0.336], ["In", 0.7573, 0.5006, 0.3404], ["As", 0.1151, 0.125, 0.2958], ["As", 0.385, 0.375, 0.2958], ["As", 0.1151, 0.625, 0.2958], ["As", 0.385, 0.875, 0.2958], ["As", 0.6151, 0.125, 0.2958], ["As", 0.885, 0.375, 0.2958], ["As", 0.6151, 0.625, 0.2958], ["As", 0.885, 0.875, 0.2958], ["Ga", 0.0, 0.0, 0.2535], ["In", 0.25, 0.25, 0.2535], ["Ga", 0.0, 0.5, 0.2535], ["In", 0.25, 0.75, 0.2535], ["Ga", 0.5, 0.0, 0.2535], ["In", 0.75, 0.25, 0.2535], ["Ga", 0.5, 0.5, 0.2535], ["In", 0.75, 0.75, 0.2535], ["As", 0.1151, 0.375, 0.2113], ["As", 0.385, 0.125, 0.2113], ["As", 0.1151, 0.875, 0.2113], ["As", 0.385, 0.625, 0.2113], ["As", 0.6151, 0.375, 0.2113], ["As", 0.885, 0.125, 0.2113], ["As", 0.6151, 0.875, 0.2113], ["As", 0.885, 0.625, 0.2113], ["Ga", 0.0, 0.25, 0.169], ["In", 0.25, 0.0, 0.169], ["Ga", 0.0, 0.75, 0.169], ["In", 0.25, 0.5, 0.169], ["Ga", 0.5, 0.25, 0.169], ["In", 0.75, 0.0, 0.169], ["Ga", 0.5, 0.75, 0.169], ["In", 0.75, 0.5, 0.169], ["As", 0.1151, 0.125, 0.1268], ["As", 0.385, 0.375, 0.1268], ["As", 0.1151, 0.625, 0.1268], ["As", 0.385, 0.875, 0.1268], ["As", 0.6151, 0.125, 0.1268], ["As", 0.885, 0.375, 0.1268], ["As", 0.6151, 0.625, 0.1268], ["As", 0.885, 0.875, 0.1268], ["Ga", 0.9856, 0.0098, 0.0863], ["In", 0.2409, 0.2617, 0.0845], ["Ga", 0.9937, 0.511, 0.0839], ["In", 0.2438, 0.7546, 0.0837], ["Ga", 0.5006, 0.002, 0.0865], ["In", 0.737, 0.2644, 0.083], ["Ga", 0.4952, 0.5047, 0.0841], ["In", 0.7509, 0.7545, 0.0799], ["As", 0.1165, 0.4028, 0.0434], ["As", 0.3802, 0.1243, 0.0458], ["As", 0.0937, 0.8823, 0.0439], ["As", 0.3841, 0.6351, 0.0419], ["As", 0.6091, 0.3972, 0.0365], ["As", 0.8656, 0.1295, 0.0428], ["As", 0.6195, 0.9012, 0.0413], ["As", 0.8871, 0.6365, 0.0281], ["Ga", 0.9993, 0.2572, 0.0135], ["In", 0.2043, 0.0364, 0.0107], ["Ga", 0.9716, 0.8199, 0.9901], ["In", 0.2612, 0.5179, 0.9941], ["Ga", 0.4617, 0.2747, 0.0063], ["In", 0.7368, 0.0292, 0.9877], ["Ga", 0.509, 0.7634, 0.0041], ["In", 0.7037, 0.5594, 0.9871], ["O", 0.3502, 0.3676, 0.984], ["O", 0.3246, 0.1321, 0.5676], ["Ga", 0.84, 0.3016, 0.6201], ["Ga", 0.3935, 0.731, 0.9288], ["O", 0.5058, 0.702, 0.7222], ["Y", 0.9709, 0.5443, 0.6322], ["N", 0.2242, 0.1902, 0.6512], ["Ga", 0.4698, 0.8962, 0.8555], ["O", 0.8813, 0.4533, 0.8321], ["O", 0.9065, 0.4904, 0.6894], ["N", 0.2865, 0.6563, 0.5731], ["O", 0.0918, 0.3341, 0.4975], ["Ga", 0.7396, 0.9472, 0.4752], ["Ga", 0.9503, 0.6585, 0.7695], ["O", 0.4292, 0.0065, 0.5101], ["O", 0.7557, 0.1465, 0.9419], ["O", 0.5672, 0.3331, 0.6424], ["Y", 0.2109, 0.5836, 0.8053], ["Ga", 0.2292, 0.5062, 0.5753], ["Ga", 0.4463, 0.6561, 0.5652], ["N", 0.3304, 0.202, 0.8209], ["Y", 0.1219, 0.2389, 0.9326], ["Y", 0.7101, 0.0479, 0.8896], ["Y", 0.7405, 0.1928, 0.5332], ["O", 0.7333, 0.2523, 0.8598], ["N", 0.0804, 0.013, 0.6004], ["O", 0.7819, 0.255, 0.4729], ["Y", 0.4255, 0.3669, 0.9259], ["O", 0.5119, 0.0338, 0.7691], ["O", 0.8483, 0.6859, 0.6457], ["O", 0.4395, 0.4134, 0.4563], ["Y", 0.7995, 0.46, 0.4716], ["N", 0.3331, 0.7006, 0.6674], ["Ga", 0.6116, 0.651, 0.4918], ["O", 0.9573, 0.3165, 0.9658], ["Ga", 0.7041, 0.781, 0.8477], ["N", 0.0354, 0.6553, 0.8127], ["Ga", 0.143, 0.3015, 0.6207], ["Y", 0.1573, 0.2086, 0.7867], ["Y", 0.1418, 0.7253, 0.7017], ["Ga", 0.7813, 0.5104, 0.5581], ["O", 0.5857, 0.8523, 0.6575], ["N", 0.8317, 0.1681, 0.5914], ["Y", 0.8041, 0.2073, 0.7987], ["O", 0.4017, 0.5683, 0.9361], ["O", 0.9933, 0.3399, 0.6381], ["O", 0.9, 0.6062, 0.4968], ["O", 0.3442, 0.4027, 0.6954], ["O", 0.7969, 0.9043, 0.616], ["N", 0.7811, 0.4473, 0.6077], ["Y", 0.9558, 0.3229, 0.703], ["N", 0.5906, 0.8297, 0.8154], ["Ga", 0.4282, 0.1606, 0.5193], ["O", 0.9902, 0.3489, 0.8965], ["Ga", 0.2149, 0.2793, 0.5262], ["O", 0.8949, 0.0097, 0.8837], ["O", 0.2195, 0.8204, 0.7571], ["O", 0.7827, 0.6482, 0.8433], ["O", 0.6228, 0.5887, 0.6552], ["N", 0.0874, 0.7021, 0.6363], ["O", 0.1001, 0.0881, 0.4451], ["O", 0.3818, 0.665, 0.8058], ["Ga", 0.8371, 0.7397, 0.5195], ["O", 0.3715, 0.4446, 0.7764], ["O", 0.4075, 0.8334, 0.9694], ["O", 0.3925, 0.1802, 0.7273], ["N", 0.3983, 0.9252, 0.7112], ["Y", 0.0722, 0.6578, 0.5128], ["Ga", 0.2049, 0.9182, 0.8013], ["Y", 0.4437, 0.8042, 0.7703], ["Y", 0.4352, 0.0272, 0.9523], ["N", 0.5518, 0.0395, 0.8522], ["O", 0.1176, 0.1767, 0.9921], ["N", 0.0352, 0.8274, 0.9384], ["O", 0.2513, 0.018, 0.9552], ["Ga", 0.5286, 0.4128, 0.7691], ["Ga", 0.0007, 0.3458, 0.8437], ["O", 0.8627, 0.3861, 0.5325], ["O", 0.1846, 0.5758, 0.7426], ["O", 0.5034, 0.7913, 0.8953], ["Ga", 0.5997, 0.3135, 0.8383], ["O", 0.3658, 0.893, 0.4377], ["O", 0.4949, 0.2761, 0.8752], ["N", 0.6452, 0.5749, 0.4448], ["O", 0.7998, 0.6671, 0.5668], ["Ga", 0.2491, 0.953, 0.7246], ["Ga", 0.1526, 0.0497, 0.6476], ["O", 0.9599, 0.7131, 0.7221], ["N", 0.1, 0.256, 0.5694], ["O", 0.3678, 0.0164, 0.8926], ["N", 0.9695, 0.8198, 0.5368], ["Ga", 0.4898, 0.0499, 0.7145], ["O", 0.1553, 0.9795, 0.5182], ["Y", 0.6622, 0.2819, 0.7045], ["Ga", 0.2734, 0.5651, 0.9028], ["Ga", 0.2501, 0.4369, 0.7364], ["Y", 0.4719, 0.2207, 0.6019], ["Y", 0.8127, 0.3009, 0.9186], ["O", 0.7011, 0.0154, 0.5221], ["O", 0.5144, 0.5136, 0.5834], ["Y", 0.7845, 0.6179, 0.7], ["N", 0.542, 0.2517, 0.5415], ["O", 0.593, 0.4525, 0.7236], ["O", 0.069, 0.5186, 0.5584], ["Ga", 0.7473, 0.531, 0.8097], ["O", 0.1964, 0.4475, 0.6225], ["O", 0.6709, 0.5083, 0.5196], ["O", 0.1468, 0.3866, 0.824], ["Ga", 0.4235, 0.1318, 0.86], ["N", 0.7132, 0.7825, 0.4857], ["Ga", 0.4525, 0.5479, 0.8285], ["Y", 0.9604, 0.8254, 0.6053], ["O", 0.7658, 0.0372, 0.8056], ["O", 0.198, 0.0402, 0.7653], ["Ga", 0.8946, 0.8788, 0.9158], ["Y", 0.462, 0.5535, 0.6878], ["O", 0.805, 0.5917, 0.7652], ["Y", 0.484, 0.4325, 0.5207], ["N", 0.3377, 0.4891, 0.8598], ["O", 0.4891, 0.2098, 0.958], ["Ga", 0.6359, 0.8073, 0.931], ["N", 0.3043, 0.2071, 0.4881], ["N", 0.8967, 0.961, 0.4628], ["Ga", 0.2427, 0.6947, 0.6238], ["Y", 0.9789, 0.2238, 0.464], ["N", 0.152, 0.3066, 0.7313], ["Ga", 0.01, 0.0707, 0.8544], ["Y", 0.1938, 0.9385, 0.9025], ["Ga", 0.2758, 0.2548, 0.6976], ["Ga", 0.9809, 0.136, 0.5756], ["Y", 0.2642, 0.0223, 0.4689], ["N", 0.5957, 0.4772, 0.819], ["N", 0.1576, 0.5431, 0.944], ["O", 0.8202, 0.2848, 0.7429], ["O", 0.6106, 0.1082, 0.69], ["Ga", 0.4429, 0.1798, 0.7802], ["O", 0.6322, 0.0329, 0.444], ["O", 0.1074, 0.9488, 0.8403], ["O", 0.9509, 0.4078, 0.4439], ["Ga", 0.1965, 0.045, 0.5637], ["N", 0.5802, 0.2644, 0.7849], ["O", 0.8038, 0.238, 0.6677], ["O", 0.2706, 0.2996, 0.9014], ["Ga", 0.4535, 0.8045, 0.68], ["O", 0.7788, 0.4663, 0.9416], ["O", 0.6137, 0.9654, 0.9434], ["N", 0.1379, 0.6287, 0.455], ["O", 0.1022, 0.1009, 0.8963], ["N", 0.2509, 0.7319, 0.8994], ["Ga", 0.9371, 0.6036, 0.8501], ["O", 0.5725, 0.0698, 0.5994], ["O", 0.148, 0.9395, 0.6842], ["O", 0.3488, 0.8972, 0.8207], ["Ga", 0.6212, 0.99, 0.8052], ["Ga", 0.1079, 0.694, 0.9228], ["O", 0.9805, 0.614, 0.8995], ["O", 0.4711, 0.6279, 0.5125], ["Ga", 0.6237, 0.4659, 0.6202], ["Y", 0.7176, 0.0561, 0.6372], ["N", 0.6089, 0.6974, 0.9683], ["O", 0.95, 0.1122, 0.5228], ["N", 0.7501, 0.8397, 0.8945], ["Ga", 0.288, 0.3394, 0.8491], ["N", 0.9885, 0.1972, 0.821], ["Y", 0.5533, 0.9482, 0.5511], ["Y", 0.9679, 0.4954, 0.9486], ["O", 0.5435, 0.7763, 0.574], ["Ga", 0.9858, 0.9586, 0.5092], ["Ga", 0.0156, 0.3775, 0.5421], ["O", 0.304, 0.401, 0.5444], ["Y", 0.683, 0.7487, 0.6192], ["O", 0.8505, 0.9041, 0.9693]]}, "structure_after_r2scan": {"lattice_angstrom": [[11.782, 0.0, 0.0], [0.0, 11.782, 0.0], [0.0, 0.0, 34.853]], "sites_fractional": [["Ga", 0.9889, 0.986, 0.4214], ["In", 0.3232, 0.2886, 0.4273], ["Ga", 0.0568, 0.5042, 0.4286], ["In", 0.2475, 0.7254, 0.4246], ["Ga", 0.4913, 0.9605, 0.4175], ["In", 0.7053, 0.18, 0.4222], ["Ga", 0.5252, 0.4942, 0.4193], ["In", 0.7405, 0.7131, 0.423], ["As", 0.1468, 0.3674, 0.3842], ["As", 0.3958, 0.1214, 0.3814], ["As", 0.1136, 0.8618, 0.3824], ["As", 0.396, 0.6213, 0.3813], ["As", 0.6224, 0.3513, 0.3794], ["As", 0.8857, 0.124, 0.3802], ["As", 0.6214, 0.8513, 0.3781], ["As", 0.9037, 0.6154, 0.3842], ["Ga", 0.0071, 0.2541, 0.3398], ["In", 0.2461, 0.9986, 0.3412], ["Ga", 0.9972, 0.746, 0.3386], ["In", 0.2552, 0.5029, 0.3384], ["Ga", 0.4988, 0.2453, 0.3363], ["In", 0.7485, 0.9962, 0.3384], ["Ga", 0.4971, 0.7446, 0.3361], ["In", 0.7568, 0.4995, 0.3409], ["As", 0.1151, 0.125, 0.2958], ["As", 0.385, 0.375, 0.2958], ["As", 0.1151, 0.625, 0.2958], ["As", 0.385, 0.875, 0.2958], ["As", 0.6151, 0.125, 0.2958], ["As", 0.885, 0.375, 0.2958], ["As", 0.6151, 0.625, 0.2958], ["As", 0.885, 0.875, 0.2958], ["Ga", 0.0, 0.0, 0.2535], ["In", 0.25, 0.25, 0.2535], ["Ga", 0.0, 0.5, 0.2535], ["In", 0.25, 0.75, 0.2535], ["Ga", 0.5, 0.0, 0.2535], ["In", 0.75, 0.25, 0.2535], ["Ga", 0.5, 0.5, 0.2535], ["In", 0.75, 0.75, 0.2535], ["As", 0.1151, 0.375, 0.2113], ["As", 0.385, 0.125, 0.2113], ["As", 0.1151, 0.875, 0.2113], ["As", 0.385, 0.625, 0.2113], ["As", 0.6151, 0.375, 0.2113], ["As", 0.885, 0.125, 0.2113], ["As", 0.6151, 0.875, 0.2113], ["As", 0.885, 0.625, 0.2113], ["Ga", 0.0, 0.25, 0.169], ["In", 0.25, 0.0, 0.169], ["Ga", 0.0, 0.75, 0.169], ["In", 0.25, 0.5, 0.169], ["Ga", 0.5, 0.25, 0.169], ["In", 0.75, 0.0, 0.169], ["Ga", 0.5, 0.75, 0.169], ["In", 0.75, 0.5, 0.169], ["As", 0.1151, 0.125, 0.1268], ["As", 0.385, 0.375, 0.1268], ["As", 0.1151, 0.625, 0.1268], ["As", 0.385, 0.875, 0.1268], ["As", 0.6151, 0.125, 0.1268], ["As", 0.885, 0.375, 0.1268], ["As", 0.6151, 0.625, 0.1268], ["As", 0.885, 0.875, 0.1268], ["Ga", 0.9864, 0.0081, 0.0862], ["In", 0.2403, 0.2622, 0.0855], ["Ga", 0.991, 0.513, 0.0833], ["In", 0.2461, 0.7522, 0.0837], ["Ga", 0.5001, 0.0013, 0.0869], ["In", 0.7398, 0.2612, 0.0829], ["Ga", 0.4967, 0.5022, 0.0839], ["In", 0.7507, 0.7537, 0.0805], ["As", 0.1148, 0.4, 0.0443], ["As", 0.3757, 0.1213, 0.0479], ["As", 0.0908, 0.875, 0.0447], ["As", 0.3838, 0.6296, 0.042], ["As", 0.6079, 0.3893, 0.0367], ["As", 0.867, 0.1244, 0.0427], ["As", 0.6173, 0.8973, 0.0418], ["As", 0.8838, 0.6331, 0.0298], ["Ga", 0.0016, 0.2521, 0.0138], ["In", 0.2019, 0.0315, 0.0125], ["Ga", 0.9705, 0.813, 0.9905], ["In", 0.2589, 0.5087, 0.9948], ["Ga", 0.4578, 0.2664, 0.0073], ["In", 0.7365, 0.0198, 0.9885], ["Ga", 0.512, 0.7545, 0.0048], ["In", 0.7031, 0.5482, 0.9887], ["O", 0.3476, 0.3587, 0.9846], ["O", 0.284, 0.1564, 0.5602], ["Ga", 0.8163, 0.293, 0.626], ["Ga", 0.3944, 0.7198, 0.9295], ["O", 0.5, 0.6931, 0.7205], ["Y", 0.9584, 0.531, 0.6329], ["N", 0.2064, 0.1666, 0.6538], ["Ga", 0.4733, 0.8814, 0.8557], ["O", 0.8801, 0.4413, 0.8323], ["O", 0.9096, 0.4981, 0.6919], ["N", 0.2764, 0.6355, 0.5716], ["O", 0.0994, 0.2887, 0.5049], ["Ga", 0.7328, 0.9436, 0.4763], ["Ga", 0.9505, 0.6449, 0.7692], ["O", 0.4211, 0.9971, 0.5115], ["O", 0.7546, 0.1373, 0.9431], ["O", 0.5376, 0.3239, 0.6336], ["Y", 0.2181, 0.5694, 0.8031], ["Ga", 0.2241, 0.4837, 0.5748], ["Ga", 0.4355, 0.6432, 0.5623], ["N", 0.328, 0.1911, 0.8231], ["Y", 0.1207, 0.2386, 0.933], ["Y", 0.7082, 0.0365, 0.8917], ["Y", 0.7356, 0.1848, 0.5359], ["O", 0.7305, 0.2399, 0.8617], ["N", 0.0511, 0.9937, 0.6049], ["O", 0.7757, 0.2457, 0.4731], ["Y", 0.4259, 0.3576, 0.9271], ["O", 0.5051, 0.0214, 0.7703], ["O", 0.8391, 0.6794, 0.6451], ["O", 0.4398, 0.4059, 0.4532], ["Y", 0.802, 0.4459, 0.4709], ["N", 0.3277, 0.6887, 0.6649], ["Ga", 0.6133, 0.6413, 0.4909], ["O", 0.9567, 0.3114, 0.9665], ["Ga", 0.7053, 0.7713, 0.8478], ["N", 0.0388, 0.6387, 0.8115], ["Ga", 0.1203, 0.28, 0.626], ["Y", 0.1577, 0.1976, 0.7874], ["Y", 0.132, 0.7151, 0.7002], ["Ga", 0.7798, 0.4931, 0.557], ["O", 0.5788, 0.8447, 0.6552], ["N", 0.7891, 0.1534, 0.6013], ["Y", 0.8116, 0.1906, 0.8043], ["O", 0.403, 0.557, 0.936], ["O", 0.9773, 0.333, 0.6438], ["O", 0.8969, 0.5928, 0.4966], ["O", 0.3314, 0.3882, 0.6934], ["O", 0.7718, 0.885, 0.6096], ["N", 0.7711, 0.438, 0.6071], ["Y", 0.9443, 0.3282, 0.708], ["N", 0.59, 0.8181, 0.8155], ["Ga", 0.4515, 0.149, 0.5082], ["O", 0.9882, 0.3438, 0.8973], ["Ga", 0.2463, 0.2631, 0.5202], ["O", 0.8933, 0.9998, 0.884], ["O", 0.2216, 0.8062, 0.7596], ["O", 0.7847, 0.6395, 0.8418], ["O", 0.6121, 0.5736, 0.6547], ["N", 0.0784, 0.686, 0.6352], ["O", 0.0976, 0.0824, 0.4451], ["O", 0.3905, 0.6505, 0.8044], ["Ga", 0.8338, 0.7267, 0.5192], ["O", 0.3512, 0.4289, 0.7752], ["O", 0.412, 0.8224, 0.9695], ["O", 0.3828, 0.1688, 0.7294], ["N", 0.391, 0.9145, 0.7098], ["Y", 0.069, 0.6391, 0.5151], ["Ga", 0.2055, 0.9048, 0.8036], ["Y", 0.4424, 0.7943, 0.7698], ["Y", 0.4352, 0.0166, 0.9543], ["N", 0.5516, 0.0272, 0.8531], ["O", 0.1199, 0.1724, 0.992], ["N", 0.0338, 0.8167, 0.939], ["O", 0.2538, 0.9976, 0.9587], ["Ga", 0.5094, 0.4052, 0.7725], ["Ga", 0.0026, 0.3379, 0.8446], ["O", 0.8631, 0.3658, 0.5327], ["O", 0.1772, 0.5663, 0.7401], ["O", 0.5054, 0.7745, 0.8951], ["Ga", 0.5978, 0.3026, 0.8392], ["O", 0.3586, 0.8926, 0.438], ["O", 0.4945, 0.2656, 0.8767], ["N", 0.6486, 0.5671, 0.4436], ["O", 0.791, 0.6519, 0.5653], ["Ga", 0.2435, 0.9376, 0.7266], ["Ga", 0.1314, 0.0273, 0.6503], ["O", 0.9524, 0.7122, 0.7233], ["N", 0.0561, 0.2208, 0.58], ["O", 0.3669, 0.0109, 0.8954], ["N", 0.9653, 0.8059, 0.5364], ["Ga", 0.4788, 0.0404, 0.716], ["O", 0.1314, 0.9944, 0.5209], ["Y", 0.657, 0.2651, 0.7175], ["Ga", 0.2721, 0.5544, 0.9036], ["Ga", 0.2374, 0.4248, 0.7341], ["Y", 0.4474, 0.2141, 0.5954], ["Y", 0.8116, 0.2915, 0.9203], ["O", 0.6857, 0.0097, 0.5223], ["O", 0.5132, 0.5081, 0.579], ["Y", 0.7829, 0.6196, 0.7008], ["N", 0.541, 0.2427, 0.5379], ["O", 0.5738, 0.4358, 0.7261], ["O", 0.0672, 0.4899, 0.5567], ["Ga", 0.7463, 0.5182, 0.8099], ["O", 0.19, 0.4187, 0.6207], ["O", 0.6726, 0.4941, 0.5174], ["O", 0.1473, 0.378, 0.8247], ["Ga", 0.424, 0.1207, 0.8618], ["N", 0.7134, 0.7758, 0.4848], ["Ga", 0.4611, 0.551, 0.8352], ["Y", 0.9457, 0.8127, 0.6048], ["O", 0.764, 0.0218, 0.8032], ["O", 0.1958, 0.0266, 0.7675], ["Ga", 0.8942, 0.8689, 0.9162], ["Y", 0.4545, 0.5382, 0.6878], ["O", 0.8039, 0.5775, 0.765], ["Y", 0.4872, 0.4253, 0.5177], ["N", 0.337, 0.4841, 0.8597], ["O", 0.4877, 0.2004, 0.9595], ["Ga", 0.6369, 0.7963, 0.9314], ["N", 0.3238, 0.1943, 0.4792], ["N", 0.8905, 0.973, 0.4646], ["Ga", 0.2337, 0.678, 0.6222], ["Y", 0.9709, 0.2017, 0.4696], ["N", 0.1417, 0.2938, 0.7317], ["Ga", 0.0152, 0.0609, 0.8579], ["Y", 0.1963, 0.9283, 0.9051], ["Ga", 0.2656, 0.2391, 0.698], ["Ga", 0.9356, 0.1112, 0.5874], ["Y", 0.2548, 0.0131, 0.4731], ["N", 0.5926, 0.4678, 0.8204], ["N", 0.1564, 0.5325, 0.9444], ["O", 0.8188, 0.2736, 0.7509], ["O", 0.6052, 0.0958, 0.6934], ["Ga", 0.4361, 0.1669, 0.7822], ["O", 0.623, 0.0295, 0.4447], ["O", 0.1113, 0.9387, 0.8433], ["O", 0.9628, 0.3892, 0.4489], ["Ga", 0.1445, 0.0805, 0.5657], ["N", 0.5701, 0.2563, 0.7866], ["O", 0.7857, 0.2755, 0.6768], ["O", 0.2698, 0.2961, 0.9018], ["Ga", 0.4456, 0.7928, 0.6789], ["O", 0.7769, 0.4579, 0.9426], ["O", 0.6131, 0.954, 0.9438], ["N", 0.1383, 0.6161, 0.457], ["O", 0.1013, 0.0908, 0.901], ["N", 0.2522, 0.7222, 0.9009], ["Ga", 0.9388, 0.593, 0.8492], ["O", 0.5298, 0.051, 0.5996], ["O", 0.1375, 0.9183, 0.6876], ["O", 0.3496, 0.883, 0.8225], ["Ga", 0.6186, 0.979, 0.8055], ["Ga", 0.1084, 0.6848, 0.9232], ["O", 0.9825, 0.6058, 0.8986], ["O", 0.4699, 0.6201, 0.5097], ["Ga", 0.6112, 0.4526, 0.6183], ["Y", 0.6694, 0.0154, 0.6385], ["N", 0.6134, 0.6881, 0.9695], ["O", 0.9191, 0.0965, 0.5313], ["N", 0.7501, 0.8296, 0.8947], ["Ga", 0.2896, 0.3324, 0.8494], ["N", 0.9948, 0.186, 0.8242], ["Y", 0.5423, 0.9331, 0.5515], ["Y", 0.9654, 0.4897, 0.9479], ["O", 0.5306, 0.7625, 0.5732], ["Ga", 0.9725, 0.9516, 0.5127], ["Ga", 0.0146, 0.3428, 0.5466], ["O", 0.3114, 0.3896, 0.5426], ["Y", 0.6715, 0.7255, 0.6164], ["O", 0.8482, 0.894, 0.9697]]}, "definitions": "The barrier for holes is the channel's valence edge less the insulator's, and that for electrons is the insulator's conduction edge less the channel's. By our own rule, the glass's valence edge passes over one filled level for every 20 anions, which in oxides usually puts it 0.2 to 0.7 eV under the highest, and with nitrogen can put it further. Its conduction edge passes over up to as many empty levels that are spread over fewer than ten atoms.", "run_times": ["r²SCAN and HSE06 on the channel's crystal in our DFT code (8 atoms): 279 s on 16 vCPUs (AMD EPYC).", "melt, quench and vibrations of the glass with PET-MAD, 6 runs (115 atoms): 2,278 to 2,410 s each on 4 vCPUs (AMD EPYC).", "r²SCAN relaxation of the glass in our DFT code, 6 runs (115 atoms): 124 to 442 s each on 16 vCPUs (AMD EPYC, Intel Xeon).", "levels of the glass in our DFT code, once with HSE06 and twice with dielectric-dependent PBE0, 6 runs (115 atoms): 286 to 561 s each on 16 vCPUs (AMD EPYC, Intel Xeon).", "melt and quench of the insulator on the channel with PET-MAD, 10 runs (260 atoms): 672 to 1,534 s each on 16 vCPUs (AMD EPYC, Intel Xeon).", "r²SCAN relaxation of the stack in our DFT code, 10 runs (260 atoms): 292 to 2,366 s each on 16 vCPUs (AMD EPYC, Intel Xeon)."]}